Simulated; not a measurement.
{"formula": "Hf5MnRh4", "space_group": "P4/mmm", "property": "Bader charges", "method": {"name": "r²SCAN, with Bader's analysis of the density", "program": "our DFT code", "known_error": "In our tests on over 100 crystals, our DFT code's and VASP's mean charges of an element differed by 0.01 e in the median, and by about 0.3 e at most, in perchlorates, where our DFT code's match a calculation with all the electrons."}, "notes": ["Sites are numbered by element in the order of the structure's list, and are given only where an element's atoms differ by 0.05 e or more.", "A Bader charge is not an oxidation state: in a salt it's usually smaller, and in an alloy it also counts how the atoms share the space.", "Our own script averages the atoms' charges, and gives any maximum of the density on a bond between two like atoms of a non-metal or metalloid to those atoms.", "Electrons between the atoms, as in an electride, count as an atom's unless the density has a maximum there.", "The values leave out spin–orbit coupling."], "structure": {"cell": {"a": 3.271, "c": 15.781}, "sites": [["Hf", "1a", 0, 0, 0], ["Hf", "2g", 0, 0, 0.2015], ["Hf", "2g", 0, 0, 0.4048], ["Mn", "1d", 0.5, 0.5, 0.5], ["Rh", "2h", 0.5, 0.5, 0.1002], ["Rh", "2h", 0.5, 0.5, 0.2987]], "relaxed_in": "r²SCAN", "starting_structure": "a calculated one from the Alexandria database"}, "values": {"mean_charges_e": {"Hf": 1.51, "Mn": -1.12, "Rh": -1.61}, "charges_of_unlike_sites_e": {"Hf1": 1.61, "Hf2": 1.63, "Hf3": 1.35}, "mean_basin_volumes_Å3": {"Hf": 13.5, "Mn": 17.4, "Rh": 21.0}}, "ground_state": {"method": "r²SCAN", "program": "our DFT code", "energy_above_hull_meV_per_atom": 49, "magnetic_order": "none"}, "run_times": {"this_property": ["Our DFT code, r²SCAN single point with Bader charges (10 atoms, 512 k-points): 22 s on 4 vCPUs (AMD EPYC)."]}}